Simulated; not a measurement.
{"formula": "LiNbO3", "space_group": "R3c", "property": "a dopant's or impurity's charge states, levels and formation energy", "of": {"defect": "Ir on Nb's site"}, "series": ["Guests on Nb's site in LiNbO3 (R3c)", "Ir on Nb's site in different crystals"], "results": {"r²SCAN": {"method": {"name": "r²SCAN supercell at one k-point, searched from several starting structures in PBEsol, corrected for its size, and set against HSE06's band edges, with the energies of the states that are stable or nearly so from a larger supercell of 190 atoms", "program": "VASP 6.6.1 for the supercells and the alignment of the band edges, and our DFT code for the host's permittivities, gap in HSE06 and competing phases, with our own scripts for the search, the relaxations and the size correction", "known_error": "As it's run here, against 33 measured levels of 4d and 5d metals on a site (21 in Si or Ge), this method was 0.18 eV off on average, or 14% of the gap (35% at worst), and mostly too high, where guessing mid-gap is 26% off. Any that it didn't find in the gap (5) count as at its edge. That passed our mark. The tests of the method as it's run here weren't blind: the calculation, and our rules for which values count, were refined after results on those cases had been seen, though nothing was fitted to them. Formation energies were checked only for 8 interstitial 3d metals in Si, and were 0.43 eV (16%) from measured ones on average, and mostly too low.", "formation_energies": "They are VASP's, all raised by 0.39 eV, which is our DFT code's difference from it on single points at a charge of 0, each with its own elements. That is because VASP's PAW files here are lighter. At a charge of +4 the shifted energy still lies about 0.24 eV above our DFT code's. The codes' difference can change with the guest's valence and bonds, so at another charge most of that shift may not apply."}, "values": {"host_band_gap_in_HSE06_eV": 5.03, "stable_charges": [4, 3, 2, 1, 0, -1, -2], "further_charges_may_be_stable": true, "transition_levels": [{"charges": "+4/+3", "above_valence_band_eV": 1.0, "below_conduction_band_eV": 4.03}, {"charges": "+3/+2", "above_valence_band_eV": 1.12, "below_conduction_band_eV": 3.91}, {"charges": "+2/+1", "above_valence_band_eV": 1.34, "below_conduction_band_eV": 3.69}, {"charges": "+1/0", "above_valence_band_eV": 2.47, "below_conduction_band_eV": 2.56}, {"charges": "0/-1", "above_valence_band_eV": 2.77, "below_conduction_band_eV": 2.26}, {"charges": "-1/-2", "above_valence_band_eV": 3.05, "below_conduction_band_eV": 1.98}], "formation_energy_with_fermi_level_at_valence_band_top_eV": {"+4": -4.64, "+3": -3.64, "+2": -2.52, "+1": -1.18, "0": 1.29, "-1": 4.06, "-2": 7.11}, "formation_energy_with_fermi_level_in_mid_gap_eV": 1.29, "growth_for_these_energies": {"favours_the_defect": "most", "chemical_potentials_from_elements_at_0_K_eV": {"Ir": -0.66, "Nb": -7.72}, "in_equilibrium_with": ["O₂ gas at 1000 K and 1 bar", "solid IrO₂ from the Materials Project", "solid Li₃NbO₄ from the Materials Project"]}, "unpaired_electrons": {"+4": 0, "+3": 1, "+2": 2, "+1": 3, "0": 2, "-1": 1, "-2": 0}, "capture_of_a_carrier": {"charge_before": 1, "captures": "electron", "zero_phonon_line_eV": 2.56, "relaxation_energy_eV": 0.75, "mean_phonon_energy_meV": 80, "huang_rhys_factor": 9.5, "classical_barrier_to_nonradiative_capture_eV": 1.08, "emission_peak_if_radiative_eV": 1.81, "emission_width_at_300_K_eV": 0.6}}, "bader_charges": {"method": "Bader's partition of r²SCAN's density in our DFT code, on VASP's structures and spins, in units of e. They are usually much smaller than formal charges.", "by_the_cell's_charge": {"+4": {"guest": 2.69, "atom_that_it_replaces": 2.87, "nearest_neighbours": [{"element": "O", "count": 6, "mean_charge": -0.91, "in_the_perfect_crystal": -1.26}]}, "+3": {"guest": 2.58, "atom_that_it_replaces": 2.87, "nearest_neighbours": [{"element": "O", "count": 6, "mean_charge": -0.96, "in_the_perfect_crystal": -1.26}]}, "+2": {"guest": 2.46, "atom_that_it_replaces": 2.87, "nearest_neighbours": [{"element": "O", "count": 6, "mean_charge": -1.03, "in_the_perfect_crystal": -1.26}]}, "+1": {"guest": 2.33, "atom_that_it_replaces": 2.87, "nearest_neighbours": [{"element": "O", "count": 6, "mean_charge": -1.09, "in_the_perfect_crystal": -1.26}]}, "0": {"guest": 2.13, "atom_that_it_replaces": 2.87, "nearest_neighbours": [{"element": "O", "count": 6, "mean_charge": -1.14, "in_the_perfect_crystal": -1.26}]}, "−1": {"guest": 1.9, "atom_that_it_replaces": 2.87, "nearest_neighbours": [{"element": "O", "count": 6, "mean_charge": -1.17, "in_the_perfect_crystal": -1.26}]}, "−2": {"guest": 1.64, "atom_that_it_replaces": 2.87, "nearest_neighbours": [{"element": "O", "count": 6, "mean_charge": -1.18, "in_the_perfect_crystal": -1.26}]}}}, "second_code": {"method": "Our DFT code repeated the stable states in r²SCAN as single points on VASP's structures and spins, with its own PAW files and its own energies of the elements. It then searched each for a lower electronic state, with the spin free and the atoms held. The structures, the band edges, any change in a larger supercell and any hydrogen-like estimate are taken from the first calculation, so those aren't checked.", "levels_above_valence_band": {"(+4/+3)": {"VASP_eV": 1.0, "dft_eV": 1.07, "difference_as_percent_of_the_gap": 1.4}, "(+3/+2)": {"VASP_eV": 1.12, "dft_eV": 1.19, "difference_as_percent_of_the_gap": 1.3}, "(+2/+1)": {"VASP_eV": 1.34, "dft_eV": 1.41, "difference_as_percent_of_the_gap": 1.4}, "(+1/0)": {"VASP_eV": 2.47, "dft_eV": 2.5, "difference_as_percent_of_the_gap": 0.7}, "(0/−1)": {"VASP_eV": 2.77, "dft_eV": 2.81, "difference_as_percent_of_the_gap": 0.8}, "(−1/−2)": {"VASP_eV": 3.05, "dft_eV": 3.09, "difference_as_percent_of_the_gap": 0.7}}, "formation_energy_from_the_elements_in_mid_gap": {"VASP_eV": 7.97, "dft_eV": 8.35, "difference_as_percent": 4.8}, "search_by_charge": {"+4": "It found no state more than 0.05 eV lower.", "+3": "It found no state more than 0.05 eV lower.", "+2": "It found no state more than 0.05 eV lower.", "+1": "It found no state more than 0.05 eV lower.", "0": "It found no state more than 0.05 eV lower.", "−1": "It found no state more than 0.05 eV lower.", "−2": "It found no state more than 0.05 eV lower."}}, "g0w0": {"method": "Our DFT code ran G₀W₀ from r²SCAN, without spin–orbit coupling, on the host's own cell, with a k-mesh of 3×3×3, and on the defect's closed shells, with the supercell's 80 sites and one k-point. A closed shell's quasiparticle gives the level with the atoms held, and our own code corrects that for the cell's size, taking its charge as a point. VASP's energy of the relaxation that follows is added where an electron leaves, and subtracted where one arrives. A level that takes several electrons at once is the mean of its steps. These levels weren't converged in the cell's size or checked against measurements, and a d or f level can depend strongly on the functional from which G₀W₀ starts.", "host's_gap_eV": 5.3, "levels": {"(+4/+3)": {"r²SCAN's_level_as_percent_of_HSE06's_gap": 20, "G₀W₀'s_level_above_its_valence_band_eV": 0.82, "as_percent_of_its_gap": 16, "steps": [{"from_charge": 4, "to_charge": 3, "G₀W₀'s_level_with_the_atoms_held_eV": 1.29, "r²SCAN's_relaxation_energy_eV": 0.51, "change_in_a_larger_supercell_eV": 0.05}]}, "(−1/−2)": {"r²SCAN's_level_as_percent_of_HSE06's_gap": 61, "G₀W₀'s_level_above_its_valence_band_eV": 3.11, "as_percent_of_its_gap": 59, "steps": [{"from_charge": -2, "to_charge": -1, "G₀W₀'s_level_with_the_atoms_held_eV": 2.51, "r²SCAN's_relaxation_energy_eV": 0.61, "change_in_a_larger_supercell_eV": -0.01}]}}}}, "HSE06": {"method": {"name": "HSE06 supercell at one k-point, with the atoms relaxed from where r²SCAN left them after a search in PBEsol, and also from where the other hybrid did, and corrected for its size, with r²SCAN's changes of energy in a larger supercell of 190 atoms", "program": "Our DFT code, after the semilocal runs in VASP 6.6.1, with our own scripts for the search, the relaxations and the size correction", "known_error": "As it's run here, against 33 measured levels of 4d and 5d metals on a site (21 in Si or Ge), this method was 0.12 eV off on average, or 10% of the gap (32% at worst), and mostly too high, where guessing mid-gap is 26% off. Any that it didn't find in the gap (6) count as at its edge. That passed our mark. The tests of the method as it's run here weren't blind: the calculation, and our rules for which values count, were refined after results on those cases had been seen, though nothing was fitted to them."}, "values": {"host_band_gap_eV": 5.13, "stable_charges": [4, 3, 2, 1, 0, -1, -2], "further_charges_may_be_stable": true, "transition_levels": [{"charges": "+4/+3", "above_valence_band_eV": 0.61, "below_conduction_band_eV": 4.52}, {"charges": "+3/+2", "above_valence_band_eV": 0.84, "below_conduction_band_eV": 4.29}, {"charges": "+2/+1", "above_valence_band_eV": 1.08, "below_conduction_band_eV": 4.05}, {"charges": "+1/0", "above_valence_band_eV": 2.29, "below_conduction_band_eV": 2.84}, {"charges": "0/-1", "above_valence_band_eV": 2.64, "below_conduction_band_eV": 2.49}, {"charges": "-1/-2", "above_valence_band_eV": 3.02, "below_conduction_band_eV": 2.11}], "capture_of_a_carrier": {"charge_before": -1, "captures": "hole", "zero_phonon_line_eV": 2.64, "relaxation_energy_eV": 0.87, "mean_phonon_energy_meV": 86, "huang_rhys_factor": 10.1, "classical_barrier_to_nonradiative_capture_eV": 0.9, "emission_peak_if_radiative_eV": 1.77, "emission_width_at_300_K_eV": 0.67}}}, "DD-RSH-CAM": {"method": {"name": "DD-RSH-CAM supercell at one k-point, with the atoms relaxed from where r²SCAN left them after a search in PBEsol, and also from where the other hybrid did, and corrected for its size, with r²SCAN's changes of energy in a larger supercell of 190 atoms", "program": "Our DFT code, after the semilocal runs in VASP 6.6.1, with our own scripts for the search, the relaxations and the size correction", "known_error": "As it's run here, against 31 measured levels of 4d and 5d metals on a site (21 in Si or Ge), this method was 0.17 eV off on average, or 13% of the gap (32% at worst), and mostly too high, where guessing mid-gap is 25% off. Any that it didn't find in the gap (6) count as at its edge. That passed our mark. It gave no value for 2 more. The tests of the method as it's run here weren't blind: the calculation, and our rules for which values count, were refined after results on those cases had been seen, though nothing was fitted to them."}, "values": {"host_band_gap_eV": 6.19, "stable_charges": [3, 2, 1, 0, -1, -2, -3], "transition_levels": [{"charges": "+3/+2", "above_valence_band_eV": 1.69, "below_conduction_band_eV": 4.5}, {"charges": "+2/+1", "above_valence_band_eV": 1.94, "below_conduction_band_eV": 4.26}, {"charges": "+1/0", "above_valence_band_eV": 2.81, "below_conduction_band_eV": 3.38}, {"charges": "0/-1", "above_valence_band_eV": 3.22, "below_conduction_band_eV": 2.97}, {"charges": "-1/-2", "above_valence_band_eV": 3.55, "below_conduction_band_eV": 2.64}, {"charges": "-2/-3", "above_valence_band_eV": 5.7, "below_conduction_band_eV": 0.5}], "capture_of_a_carrier": {"charge_before": -1, "captures": "hole", "zero_phonon_line_eV": 3.22, "relaxation_energy_eV": 0.95, "mean_phonon_energy_meV": 84, "huang_rhys_factor": 11.3, "classical_barrier_to_nonradiative_capture_eV": 1.36, "emission_peak_if_radiative_eV": 2.27, "emission_width_at_300_K_eV": 0.69}}}}, "agreement": "The functionals r²SCAN, HSE06 and DD-RSH-CAM agree that this defect can turn positive (a donor level) or negative (an acceptor level), but not on its charges: in r²SCAN and HSE06 it is stable at a charge of +4, +3, +2, +1, 0, −1 and −2; in DD-RSH-CAM at +3, +2, +1, 0, −1, −2 and −3. A level counts here however deep it is, and needn't dope the crystal. In r²SCAN and HSE06 a state at a disputed charge isn't counted, so that difference may not be real. Further charges may be stable in r²SCAN and HSE06. Of the levels that can be compared, (+3/+2) differs most: r²SCAN, HSE06 and DD-RSH-CAM put it 22%, 16% and 27% of the way up their gaps, and differ by 11% of the gap. These results aren't independent: the hybrids start from r²SCAN's structures and spins, or from each other's, and try no other charge, and r²SCAN takes HSE06's band edges. At a charge of +3 their spins differ, with a net moment of 1 μB in r²SCAN, 1 μB in HSE06 and 3 μB in DD-RSH-CAM.", "formation_energy_from_the_elements_in_mid_gap": {"about": "The guest comes from its element at 0 K, and any atom that it replaces returns to its own, so no compound limits their chemical potentials. The Fermi level is in the middle of HSE06's gap, and each method has its own lowest charge there. The elements have r²SCAN's structures and magnetic orders in each method, but for weak moments and moves worth under 0.05 eV, and any change that r²SCAN found in a larger supercell is added in each. Unless it's noted otherwise, the r²SCAN and rev-vdW-DF2 values are VASP's, shifted by our DFT code's difference from it on single points in r²SCAN. The HSE06 value comes from the same code and supercells as its levels, with no dispersion forces. The rev-vdW-DF2 value comes from single points in VASP on r²SCAN's structures and spins, at each charge within 0.5 eV of the lowest in r²SCAN. HSE06's and rev-vdW-DF2's formation energies haven't been checked against measurements. HSE06's value rests on elemental Ir and Nb, and a hybrid is poorly suited to a metal with partly filled d bands. The shift of VASP's values is 0.39 eV upwards.", "r²SCAN": {"program": "VASP, shifted towards our DFT code", "charge": 0, "energy_eV": 8.35}, "HSE06": {"program": "our DFT code", "charge": 0, "energy_eV": 8.45, "by_charge_with_fermi_level_at_valence_band_top_eV": {"+4": 3.63, "+3": 4.25, "+2": 5.09, "+1": 6.17, "0": 8.45, "−1": 11.1, "−2": 14.12}}, "rev-vdW-DF2": {"program": "VASP, shifted towards our DFT code", "charge": 0, "energy_eV": 8.1}, "agreement": {"on_the_sign": "they agree", "spread_eV": 0.35, "spread_as_percent_of_the_mean_size": 4}}, "explaining_quantities": {"about": "These are for the first supercell, and the charges that came out stable, except those whose energy is only an estimate. Each functional relaxes from the last one's structure, and stops once it's predicted to gain under 8 meV more (16 in r²SCAN, after its first step), so distances may be a few hundredths of an Å off its own minimum, or still the last one's. One k-point can split bonds that should be equal, by as much as 6% for a soft centre in a narrow gap, and so a splitting of that size doesn't show a real distortion. A guest's move off its site may be false too. Orbitals are Kohn–Sham ones at the supercell's one k-point, which misses the band edges, and count from that functional's own valence-band top with no correction for the cell's charge, so they aren't transition levels. The nearest atoms needn't all be bonded.", "host_band_edges_on_r²SCAN's_structure_with_the_mean_potentials_aligned": {"r²SCAN": {"valence_band_top_eV": 0.0, "conduction_band_bottom_eV": 3.94}, "HSE06": {"valence_band_top_eV": -0.71, "conduction_band_bottom_eV": 4.32}}, "host_static_permittivity_in_r²SCAN_principal_values": [24.3, 39.6, 39.6], "r²SCAN": {"moments_and_shares": "within VASP's atomic spheres", "nearest_atoms_of_the_replaced_atom_Å": {"O": [1.9, 1.9, 1.9, 2.13, 2.13, 2.14]}, "by_charge": {"+4": {"nearest_atoms_Å": {"O": [1.82, 1.83, 1.83, 1.89, 1.9, 1.91]}, "guest_off_its_site_Å": 0.16, "largest_move_of_a_host_atom_Å": 0.25, "the_cell's_moment_μB": 0, "highest_filled_orbital": {"eV": -0.02, "percent_on_the_guest": 0}, "lowest_empty_orbital": {"eV": 0.64, "percent_on_the_guest": 38}}, "+3": {"nearest_atoms_Å": {"O": [1.82, 1.84, 1.85, 1.9, 1.95, 1.96]}, "guest_off_its_site_Å": 0.14, "largest_move_of_a_host_atom_Å": 0.22, "the_cell's_moment_μB": 1, "moment_on_the_guest_μB": 0.45, "highest_filled_orbital": {"eV": 0.4, "percent_on_the_guest": 36}, "lowest_empty_orbital": {"eV": 0.7, "percent_on_the_guest": 40}}, "+2": {"nearest_atoms_Å": {"O": [1.85, 1.85, 1.87, 1.95, 1.97, 1.98]}, "guest_off_its_site_Å": 0.12, "largest_move_of_a_host_atom_Å": 0.14, "the_cell's_moment_μB": 2, "moment_on_the_guest_μB": 0.96, "highest_filled_orbital": {"eV": 0.58, "percent_on_the_guest": 38}, "lowest_empty_orbital": {"eV": 0.89, "percent_on_the_guest": 41}}, "+1": {"nearest_atoms_Å": {"O": [1.88, 1.88, 1.88, 2.0, 2.0, 2.0]}, "guest_off_its_site_Å": 0.1, "largest_move_of_a_host_atom_Å": 0.1, "the_cell's_moment_μB": 3, "moment_on_the_guest_μB": 1.49, "highest_filled_orbital": {"eV": 0.72, "percent_on_the_guest": 40}, "lowest_empty_orbital": {"eV": 1.92, "percent_on_the_guest": 53}}, "0": {"nearest_atoms_Å": {"O": [1.87, 1.96, 1.97, 1.98, 2.01, 2.02]}, "guest_off_its_site_Å": 0.13, "largest_move_of_a_host_atom_Å": 0.1, "the_cell's_moment_μB": 2, "moment_on_the_guest_μB": 1.12, "highest_filled_orbital": {"eV": 1.58, "percent_on_the_guest": 54}, "lowest_empty_orbital": {"eV": 2.14, "percent_on_the_guest": 58}}, "-1": {"nearest_atoms_Å": {"O": [1.96, 1.97, 2.01, 2.01, 2.02, 2.03]}, "guest_off_its_site_Å": 0.15, "largest_move_of_a_host_atom_Å": 0.12, "the_cell's_moment_μB": 1, "moment_on_the_guest_μB": 0.63, "highest_filled_orbital": {"eV": 1.83, "percent_on_the_guest": 60}, "lowest_empty_orbital": {"eV": 2.37, "percent_on_the_guest": 61}}, "-2": {"nearest_atoms_Å": {"O": [2.02, 2.02, 2.02, 2.02, 2.03, 2.03]}, "guest_off_its_site_Å": 0.17, "largest_move_of_a_host_atom_Å": 0.13, "the_cell's_moment_μB": 0, "highest_filled_orbital": {"eV": 2.11, "percent_on_the_guest": 63}, "lowest_empty_orbital": {"eV": 3.82, "percent_on_the_guest": 5}}}}, "HSE06": {"moments_and_shares": "Hirshfeld's and Voronoi's, in our DFT code", "nearest_atoms_of_the_replaced_atom_Å": {"O": [1.86, 1.87, 1.87, 2.13, 2.13, 2.14]}, "by_charge": {"+4": {"nearest_atoms_Å": {"O": [1.79, 1.8, 1.81, 1.86, 1.87, 1.89]}, "guest_off_its_site_Å": 0.21, "largest_move_of_a_host_atom_Å": 0.33, "the_cell's_moment_μB": 0, "highest_filled_orbital": {"eV": 0.01, "percent_on_the_guest": 0}, "lowest_empty_orbital": {"eV": 1.5, "percent_on_the_guest": 35}}, "+3": {"nearest_atoms_Å": {"O": [1.78, 1.8, 1.82, 1.87, 1.95, 1.95]}, "guest_off_its_site_Å": 0.18, "largest_move_of_a_host_atom_Å": 0.26, "the_cell's_moment_μB": 1, "moment_on_the_guest_μB": 0.39, "highest_filled_orbital": {"eV": 0.15, "percent_on_the_guest": 24}, "lowest_empty_orbital": {"eV": 1.73, "percent_on_the_guest": 36}}, "+2": {"nearest_atoms_Å": {"O": [1.81, 1.83, 1.84, 1.94, 1.97, 1.97]}, "guest_off_its_site_Å": 0.15, "largest_move_of_a_host_atom_Å": 0.15, "the_cell's_moment_μB": 2, "moment_on_the_guest_μB": 1.06, "highest_filled_orbital": {"eV": 0.4, "percent_on_the_guest": 29}, "lowest_empty_orbital": {"eV": 2.06, "percent_on_the_guest": 30}}, "+1": {"nearest_atoms_Å": {"O": [1.85, 1.85, 1.85, 2.0, 2.0, 2.0]}, "guest_off_its_site_Å": 0.11, "largest_move_of_a_host_atom_Å": 0.09, "the_cell's_moment_μB": 3, "moment_on_the_guest_μB": 1.54, "highest_filled_orbital": {"eV": 0.59, "percent_on_the_guest": 31}, "lowest_empty_orbital": {"eV": 3.08, "percent_on_the_guest": 45}}, "0": {"nearest_atoms_Å": {"O": [1.85, 1.95, 1.95, 1.98, 2.02, 2.02]}, "guest_off_its_site_Å": 0.13, "largest_move_of_a_host_atom_Å": 0.09, "the_cell's_moment_μB": 2, "moment_on_the_guest_μB": 1.16, "highest_filled_orbital": {"eV": 1.47, "percent_on_the_guest": 43}, "lowest_empty_orbital": {"eV": 3.32, "percent_on_the_guest": 50}}, "-1": {"nearest_atoms_Å": {"O": [1.95, 1.95, 2.01, 2.01, 2.02, 2.03]}, "guest_off_its_site_Å": 0.15, "largest_move_of_a_host_atom_Å": 0.12, "the_cell's_moment_μB": 1, "moment_on_the_guest_μB": 0.66, "highest_filled_orbital": {"eV": 1.8, "percent_on_the_guest": 50}, "lowest_empty_orbital": {"eV": 3.67, "percent_on_the_guest": 54}}, "-2": {"nearest_atoms_Å": {"O": [2.03, 2.03, 2.03, 2.03, 2.03, 2.03]}, "guest_off_its_site_Å": 0.18, "largest_move_of_a_host_atom_Å": 0.13, "the_cell's_moment_μB": 0, "highest_filled_orbital": {"eV": 2.22, "percent_on_the_guest": 55}, "lowest_empty_orbital": {"eV": 5.14, "percent_on_the_guest": 1}}}}, "DD-RSH-CAM": {"moments_and_shares": "Hirshfeld's and Voronoi's, in our DFT code", "nearest_atoms_of_the_replaced_atom_Å": {"O": [1.85, 1.86, 1.86, 2.13, 2.13, 2.13]}, "by_charge": {"+3": {"nearest_atoms_Å": {"O": [1.81, 1.86, 1.92, 1.93, 1.94, 1.95]}, "guest_off_its_site_Å": 0.32, "largest_move_of_a_host_atom_Å": 0.3, "the_cell's_moment_μB": 3, "moment_on_the_guest_μB": 1.34, "highest_filled_orbital": {"eV": 0.08, "percent_on_the_guest": 10}, "lowest_empty_orbital": {"eV": 3.61, "percent_on_the_guest": 31}}, "+2": {"nearest_atoms_Å": {"O": [1.8, 1.82, 1.94, 1.95, 1.97, 1.97]}, "guest_off_its_site_Å": 0.22, "largest_move_of_a_host_atom_Å": 0.17, "the_cell's_moment_μB": 2, "moment_on_the_guest_μB": 1.28, "highest_filled_orbital": {"eV": 0.21, "percent_on_the_guest": 29}, "lowest_empty_orbital": {"eV": 3.94, "percent_on_the_guest": 40}}, "+1": {"nearest_atoms_Å": {"O": [1.82, 1.83, 1.83, 1.99, 2.0, 2.0]}, "guest_off_its_site_Å": 0.11, "largest_move_of_a_host_atom_Å": 0.1, "the_cell's_moment_μB": 3, "moment_on_the_guest_μB": 1.59, "highest_filled_orbital": {"eV": 0.39, "percent_on_the_guest": 2}, "lowest_empty_orbital": {"eV": 4.26, "percent_on_the_guest": 45}}, "0": {"nearest_atoms_Å": {"O": [1.8, 1.95, 1.95, 1.98, 2.0, 2.01]}, "guest_off_its_site_Å": 0.15, "largest_move_of_a_host_atom_Å": 0.14, "the_cell's_moment_μB": 2, "moment_on_the_guest_μB": 1.2, "highest_filled_orbital": {"eV": 1.4, "percent_on_the_guest": 42}, "lowest_empty_orbital": {"eV": 4.59, "percent_on_the_guest": 51}}, "-1": {"nearest_atoms_Å": {"O": [1.94, 1.94, 2.0, 2.0, 2.01, 2.03]}, "guest_off_its_site_Å": 0.15, "largest_move_of_a_host_atom_Å": 0.12, "the_cell's_moment_μB": 1, "moment_on_the_guest_μB": 0.7, "highest_filled_orbital": {"eV": 1.79, "percent_on_the_guest": 49}, "lowest_empty_orbital": {"eV": 4.88, "percent_on_the_guest": 55}}, "-2": {"nearest_atoms_Å": {"O": [2.02, 2.02, 2.02, 2.03, 2.03, 2.03]}, "guest_off_its_site_Å": 0.18, "largest_move_of_a_host_atom_Å": 0.14, "the_cell's_moment_μB": 0, "highest_filled_orbital": {"eV": 2.19, "percent_on_the_guest": 55}, "lowest_empty_orbital": {"eV": 6.19, "percent_on_the_guest": 0}}, "-3": {"nearest_atoms_Å": {"O": [2.02, 2.02, 2.03, 2.03, 2.03, 2.03]}, "guest_off_its_site_Å": 0.18, "largest_move_of_a_host_atom_Å": 0.15, "the_cell's_moment_μB": 1, "moment_on_the_guest_μB": 0.0, "highest_filled_orbital": {"eV": 4.63, "percent_on_the_guest": 0}, "lowest_empty_orbital": {"eV": 5.97, "percent_on_the_guest": 0}}}}}, "structure": {"host": {"relaxed_in": "r²SCAN", "relaxed_by": "our DFT code", "cell": {"a": 5.138, "c": 13.884}, "sites": [["Li", "6a", 0, 0, 0], ["Nb", "6a", 0, 0, 0.2181], ["O", "18b", 0.0448, 0.3435, 0.2812]], "starting_structure": "a measured one from the Crystallography Open Database"}, "defect_in_r²SCAN": {"supercell_vectors_Å": [[-5.138, -8.899, 0.0], [-10.275, 0.0, 0.0], [-5.138, -2.966, -9.256]], "the_16_nearest_atoms_from_the_guest_by_charge_Å": {"+4": [["O", -0.64, 1.36, 1.02], ["O", -0.87, -1.26, 1.0], ["O", 1.51, -0.15, 1.03], ["O", 0.88, 1.22, -1.14], ["O", -1.52, 0.14, -1.13], ["O", 0.63, -1.38, -1.16], ["Li", 0.02, 0.0, -3.09], ["Li", 2.64, -1.58, -0.57], ["Li", 0.04, 3.07, -0.58], ["Li", -2.69, -1.51, -0.57], ["Li", 2.59, 1.55, 1.81], ["Li", 0.05, -3.02, 1.81], ["Li", -2.65, 1.46, 1.82], ["O", 1.51, 3.07, 1.01], ["O", -3.44, -0.23, 1.02], ["O", 1.9, -2.87, 1.02]], "+3": [["O", 1.51, -0.13, 1.0], ["O", -0.65, 1.4, 1.01], ["O", -0.87, -1.29, 1.0], ["O", -1.49, 0.13, -1.17], ["O", 0.9, 1.26, -1.19], ["O", 0.66, -1.4, -1.2], ["Li", 0.05, -0.01, -3.08], ["Li", 0.06, 3.03, -0.58], ["Li", -2.65, -1.52, -0.57], ["Li", 2.66, -1.57, -0.61], ["Li", -2.6, 1.46, 1.8], ["Li", 0.06, -3.01, 1.76], ["Li", 2.62, 1.56, 1.79], ["O", -3.42, -0.23, 1.01], ["O", 1.56, 3.08, 1.01], ["O", 1.93, -2.87, 1.0]], "+2": [["O", 1.55, -0.13, 1.0], ["O", -0.67, 1.41, 1.0], ["O", -0.89, -1.29, 1.01], ["O", -1.52, 0.12, -1.22], ["O", 0.89, 1.26, -1.23], ["O", 0.66, -1.4, -1.23], ["Li", 0.02, -0.01, -3.01], ["Li", 0.04, 3.01, -0.59], ["Li", -2.62, -1.5, -0.59], ["Li", 2.62, -1.55, -0.6], ["Li", -2.6, 1.46, 1.76], ["Li", 0.04, -2.99, 1.74], ["Li", 2.59, 1.53, 1.75], ["O", 1.55, 3.09, 0.99], ["O", -3.45, -0.21, 1.0], ["O", 1.91, -2.89, 0.99]], "+1": [["O", -0.67, 1.46, 0.97], ["O", 1.59, -0.15, 0.99], ["O", -0.93, -1.31, 0.98], ["O", -1.55, 0.13, -1.25], ["O", 0.9, 1.26, -1.26], ["O", 0.66, -1.42, -1.25], ["Li", 0.01, 0.0, -2.98], ["Li", 0.02, 2.97, -0.6], ["Li", -2.58, -1.5, -0.59], ["Li", 2.59, -1.51, -0.6], ["Li", -2.57, 1.46, 1.7], ["Li", 0.03, -2.96, 1.7], ["Li", 2.58, 1.5, 1.72], ["O", 1.57, 3.08, 0.98], ["O", 1.9, -2.9, 0.98], ["O", -3.46, -0.19, 0.99]], "0": [["O", 1.57, -0.17, 1.01], ["O", -0.69, 1.51, 1.05], ["O", -1.01, -1.33, 1.04], ["O", -1.55, 0.13, -1.23], ["O", 0.9, 1.29, -1.26], ["O", 0.63, -1.47, -1.23], ["Li", 0.0, -0.02, -2.92], ["Li", 0.0, 2.94, -0.54], ["Li", 2.55, -1.51, -0.58], ["Li", -2.57, -1.51, -0.55], ["Li", -0.01, -2.95, 1.71], ["Li", 2.54, 1.49, 1.73], ["Li", -2.57, 1.45, 1.74], ["O", 1.86, -2.91, 1.0], ["O", 1.57, 3.08, 1.02], ["O", -3.5, -0.19, 1.03]], "-1": [["O", -0.67, 1.5, 1.07], ["O", 1.65, -0.22, 1.05], ["O", 0.62, -1.49, -1.21], ["O", -1.58, 0.14, -1.23], ["O", -1.01, -1.34, 1.12], ["O", 0.95, 1.29, -1.25], ["Li", 0.0, -0.01, -2.87], ["Li", -0.01, 2.9, -0.53], ["Li", 2.54, -1.48, -0.54], ["Li", -2.54, -1.5, -0.54], ["Li", 2.53, 1.46, 1.72], ["Li", -2.56, 1.43, 1.74], ["Li", 0.0, -2.95, 1.74], ["O", 1.59, 3.07, 1.03], ["O", 1.87, -2.95, 1.03], ["O", -3.5, -0.19, 1.05]], "-2": [["O", -1.01, -1.32, 1.15], ["O", 0.62, -1.51, -1.19], ["O", 0.98, 1.28, -1.21], ["O", -0.64, 1.56, 1.12], ["O", -1.61, 0.19, -1.22], ["O", 1.68, -0.22, 1.12], ["Li", 0.0, 0.0, -2.81], ["Li", 0.0, 2.89, -0.5], ["Li", -2.5, -1.47, -0.51], ["Li", 2.53, -1.45, -0.5], ["Li", -2.53, 1.44, 1.76], ["Li", 2.53, 1.47, 1.76], ["Li", 0.02, -2.92, 1.77], ["O", -3.48, -0.16, 1.06], ["O", 1.61, 3.1, 1.06], ["O", 1.88, -2.95, 1.06]]}}}, "notes": {"on all the methods": ["Charges from +4 to −4 were calculated, in a supercell of 80 atoms whose images lie 10.3 Å apart. There, at one mean-value k-point, away from Γ, VASP relaxed 90 defect structures with PBEsol, and then, with r²SCAN, the best at each charge that the defect held. A relaxation stops, often at its first step in the second functional, once it is predicted to gain under 4 meV more in the first or 8 meV in the second (16 after its first step), and that gain is counted. One that runs out of steps may have up to 50 meV left. The size correction (after Kumagai and Oba) uses a static permittivity of 24 to 40 by axis. Of the structures in PBEsol, 40 began from random distortions, at charges of +4, +3, +2, +1, 0, −1, −2 and −3. Where PBEsol left other forms near the best there, the lowest few were relaxed in r²SCAN too. That stage found no clearly lower state that is counted.", "Only the nearest neighbours are listed, so longer bonds may be left out.", "Every value leaves out spin–orbit coupling, which in r²SCAN narrows the host's gap by 0.04 eV (1%). It is strong in the 5d shell of Ir, so any level or spin that involves that shell is less sure.", "The host was relaxed with its symmetry kept. On a coarser k-mesh that both codes took, VASP's gap with the supercell's PAW files differs from our DFT code's in HSE06 by −0.108 eV (−2.2%), and in DD-RSH-CAM by −0.125 eV (−2.1%). The conduction-band bottom is set by our DFT code's gap, so depths below it from VASP's cells would change by as much against VASP's own.", "DD-RSH-CAM's share of exact exchange comes from the electronic permittivity in r²SCAN, and wasn't made self-consistent. Fitted to the screening in the random-phase approximation on r²SCAN's bands, its inverse range is 1.40 Å⁻¹.", "The search can still miss a lower structure. In 91 settled defects of a random sample, twelve further random starting structures at each charge that they held lowered the least energy at some Fermi level by over 0.1 eV in 11, in r²SCAN's first supercell. The median of those falls was 0.4 eV (17% of the gap), and the largest 1.9 eV. Counting unstable charges too, 27 of 424 states fell by over 0.1 eV. This record's values include no such further random structures.", "To scale any error here, 0.1 eV is 2% of this crystal's gap in HSE06. The tests and other runs of ours that the methods' notes cite mostly used earlier builds of the programs."], "on r²SCAN": ["Aligned by the mean electrostatic potential, HSE06's valence-band top lies 0.71 eV below r²SCAN's, and its conduction-band bottom 0.38 eV above r²SCAN's, whose gap is 3.94 eV with the supercell's settings. Unless it is said below, a deep level stays put while those edges move, so its depth changes by that edge's shift.", "With r²SCAN, VASP also relaxed the states that are stable or nearly so in a larger supercell, of 190 atoms whose images lie 13.7 Å apart, and corrected them likewise. That changed their energies by −0.04 eV at +4, +0.01 eV at +3, +0.03 eV at +2, 0.00 eV at +1, +0.03 eV at 0, +0.05 eV at −1, +0.05 eV at −2 and +0.19 eV at −3. The results include those changes, while the structures and the relaxation that follows a capture are the first cell's. Any other charge takes the change of the nearest one that was repeated. Counting from the valence-band top, the first cell alone gave (+4/+3) at 0.95 eV; (+3/+2) at 1.11 eV; (+2/+1) at 1.37 eV; (+1/0) at 2.44 eV; (0/−1) at 2.74 eV; (−1/−2) at 3.06 eV; (−2/−3) at 4.83 eV.", "At a charge of −2, it has 6 O at 2.02 Å, where Nb had 6 O at 1.88 to 2.14 Å. At a charge of −1, with one unpaired electron and 65% of the atoms' spin on one Ir, it has 6 O at 1.96 to 2.03 Å, where Nb had 6 O at 1.88 to 2.14 Å. At a charge of 0, with two unpaired electrons and 60% of the atoms' spin on one Ir, it has 6 O at 1.87 to 2.02 Å, where Nb had 6 O at 1.88 to 2.14 Å. At a charge of +1, with three unpaired electrons and 54% of the atoms' spin on one Ir, it has 6 O at 1.88 to 2.00 Å, where Nb had 6 O at 1.88 to 2.14 Å. At a charge of +2, with two unpaired electrons and 52% of the atoms' spin on one Ir, it has 6 O at 1.85 to 1.98 Å, where Nb had 6 O at 1.88 to 2.14 Å.", "At a charge of +1 the defect can capture an electron from the conduction-band bottom, which frees 2.56 eV. The atoms then move, by 1.5 amu^½ Å in mass-weighted distance, and give 0.75 eV to phonons, so the emission peaks at 1.81 eV. Of that relaxation, 0.33 eV is the correction for the cell's size, mostly for the ions' polarisation beyond it. The motion and its forces are only those within the cell. By the forces that set off that motion, the phonons' mean energy is 80 meV, and so the Huang–Rhys factor is 9.5. That makes the band 0.58 eV wide at half its height in the cold, and 0.60 eV at 300 K. The two states' parabolas cross 1.1 eV up, which is the classical barrier to capture without light. Any error in HSE06's gap passes into these energies. Stiff modes rule the phonons' mean energy, so the Huang–Rhys factor is a lower bound. This isn't the light of a transition within Ir's own d or f shells, which wasn't calculated. The electron is taken from its band's edge, though by this method it first traps itself in this crystal, by 0.37 eV, which would lower the zero-phonon line by as much. In our tests of an earlier version of this method in GaN, emission peaks were 0.15 to 0.9 eV too low, or 4 to 26% of its gap.", "Where Ir has a partly filled d or f shell, its levels are less sure, since r²SCAN misplaces such a shell.", "These further numbers aren't settled. A state at a charge of −3 isn't counted, since a carrier is too loosely held for this method to be trusted on its energy. If it is counted, then by r²SCAN's own states, at +4, +3, +2, +1, 0, −1, −2 and −3, (−2/−3) lies 0.05 eV below the conduction-band bottom. A carrier in a wide orbital is counted from its band edge there, and moves with it from r²SCAN to HSE06. The energy of so spread an electron depends on the cell. At its one k-point, the perfect crystal's lowest empty level lies 0.00 eV above the conduction-band bottom.", "O₂ is taken as no richer than at 1000 K and 1 bar, and all else is at 0 K. With the Fermi level less than 1.26 eV above the valence-band top, or less than 1.48 eV below the conduction-band bottom, its energy is below zero, so it would form until it had pushed the Fermi level back.", "The charges +3 and +2 are stable by 0.11 eV at most, which is within this method's error, so they may not all be stable. Its structure at a charge of +4 and +3 isn't described here, and may differ by bonds that are broken or made. In such a compound of Nb, HSE06's gap may be too wide as well as too narrow, and the levels' depths err with it. The edges' error also passes into the formation energies of charged states, and of those with a shallow or localised carrier.", "The chemical potentials rest on energies at 0 K in r²SCAN, by our DFT code, of the elements, the host and any competing phases, each relaxed within its symmetry and searched for lower magnetic states in small cells. Those phases were picked from lists of known and predicted crystals by earlier calculations and learned potentials' estimates, so one may have been missed. Unmeasured cells that seem to be only the host with a little of the guest weren't counted.", "No charge more positive than +4 was calculated, though it may reach one, so a level may be missing, and the formation energy too high."], "on HSE06": ["Our DFT code then relaxed the perfect cell and ten of the defect's structures in HSE06, on the same lattice. The perfect cell's atoms moved by up to 0.06 Å, which gained 0.96 eV, and the defect's structures were given the same moves beforehand. The valence-band top and the gap of 5.13 eV are HSE06's by our DFT code for the crystal's own cell, whose atoms were relaxed likewise, but on a k-mesh and with its symmetry kept. That widened the gap by 0.10 eV.", "At each structure's end our DFT code searched for a lower electronic state, with the net spin free. The atoms were held in that search, so it can miss a state that is lower only once they have moved. At a charge of +4 the state that counts is that search's, with opposed moments and no net spin, and lies 0.05 eV below the state with no net spin from which the search began, which is part of its gain on relaxing.", "At a charge of +4 the defect was also relaxed from the structure and spin that it has in DD-RSH-CAM, which gave no clearly lower state that it holds tightly. At a charge of +3 the defect was also relaxed from the structure and spin that it has in DD-RSH-CAM, which gave no clearly lower state that it holds tightly.", "With r²SCAN, VASP also relaxed the states that are stable or nearly so in a larger supercell, of 190 atoms whose images lie 13.7 Å apart, and corrected them likewise. That changed their energies by −0.04 eV at +4, +0.01 eV at +3, +0.03 eV at +2, 0.00 eV at +1, +0.03 eV at 0, +0.05 eV at −1, +0.05 eV at −2 and +0.19 eV at −3. HSE06 wasn't run in that cell, and its energies at those charges are given the same changes. Any other charge takes the change of the nearest one that was repeated.", "As the Fermi level rises through the gap, the defect's charge goes from +4 to +3, then +2, then +1, then 0, then −1, then −2. (+4/+3) lies 0.61 eV above the valence-band top and 4.52 eV below the conduction-band bottom. (+3/+2) lies 0.84 eV above the valence-band top and 4.29 eV below the conduction-band bottom. (+2/+1) lies 1.08 eV above the valence-band top and 4.05 eV below the conduction-band bottom. (+1/0) lies 2.29 eV above the valence-band top and 2.84 eV below the conduction-band bottom. (0/−1) lies 2.64 eV above the valence-band top and 2.49 eV below the conduction-band bottom. (−1/−2) lies 3.02 eV above the valence-band top and 2.11 eV below the conduction-band bottom.", "Counting from the valence-band top, the study from r²SCAN's energies, in HSE06's gap of 5.03 eV on r²SCAN's structure, has (+4/+3) at 1.00 eV; (+3/+2) at 1.12 eV; (+2/+1) at 1.34 eV; (+1/0) at 2.47 eV; (0/−1) at 2.77 eV; (−1/−2) at 3.05 eV.", "At a charge of −2, it has 6 O at 2.03 Å, where Nb had 6 O at 1.84 to 2.14 Å. At a charge of −1, with one unpaired electron and 65% of the atoms' spin on one Ir, it has 6 O at 1.95 to 2.03 Å, where Nb had 6 O at 1.84 to 2.14 Å. At a charge of 0, with two unpaired electrons and 58% of the atoms' spin on one Ir, it has 6 O at 1.85 to 2.02 Å, where Nb had 6 O at 1.84 to 2.14 Å. At a charge of +1, with three unpaired electrons and 51% of the atoms' spin on one Ir, it has 6 O at 1.85 to 2.00 Å, where Nb had 6 O at 1.84 to 2.14 Å. At a charge of +2, with two unpaired electrons and 76% of the atoms' spin on one Ir and two O, it has 6 O at 1.81 to 1.97 Å, where Nb had 6 O at 1.84 to 2.14 Å.", "The defect's own relaxation in HSE06 gained 0.19 eV at +4, 0.11 eV at +3, 0.06 eV at +2, 0.02 eV at +1, 0.02 eV at 0, 0.04 eV at −1 and 0.07 eV at −2.", "At a charge of −1 the defect can capture a hole from the valence-band top, which frees 2.64 eV. The atoms then move, by 1.5 amu^½ Å in mass-weighted distance, and give 0.87 eV to phonons, so the emission peaks at 1.77 eV. Of that relaxation, 0.34 eV is the correction for the cell's size, mostly for the ions' polarisation beyond it. The motion and its forces are only those within the cell. By the forces that set off that motion, the phonons' mean energy is 86 meV, and so the Huang–Rhys factor is 10. That makes the band 0.64 eV wide at half its height in the cold, and 0.67 eV at 300 K. The two states' parabolas cross 0.90 eV up, which is the classical barrier to capture without light. Any error in HSE06's gap passes into these energies. Stiff modes rule the phonons' mean energy, so the Huang–Rhys factor is a lower bound. This isn't the light of a transition within Ir's own d or f shells, which wasn't calculated. This hybrid's light, as it's calculated here, wasn't checked against measurement.", "Where Ir has a partly filled d or f shell, its levels are less sure, since its starting structures and spins come from semilocal functionals, and a hybrid too can misplace such a shell.", "These further numbers aren't settled. A state at a charge of −3 isn't counted, since a carrier is held only weakly or loosely, and a distortion that wasn't calculated might trap it. If it is counted, then by HSE06's own states, at +4, +3, +2, +1, 0, −1, −2 and −3, (−2/−3) lies 0.20 eV below the conduction-band bottom.", "The charge +3 is stable by only 0.11 eV, which is within this method's error, so it may not be stable at all. In such a compound of Nb, HSE06's gap may be too wide as well as too narrow, and the levels' depths err with it.", "The search can miss holes that are trapped on separate anions, and the hybrid was given a further start for them only where its notes say so, on one choice of atoms. So a state with several holes may lie lower than any here, by some tenths of an eV or more, which would move or add levels on the valence band's side.", "No charge more positive than +4 was calculated, though it may reach one, so a level may be missing, and the formation energy too high."], "on DD-RSH-CAM": ["Our DFT code then relaxed the perfect cell and ten of the defect's structures in DD-RSH-CAM, on the same lattice. The perfect cell's atoms moved by up to 0.08 Å, which gained 1.75 eV, and the defect's structures were given the same moves beforehand. The valence-band top and the gap of 6.19 eV are DD-RSH-CAM's by our DFT code for the crystal's own cell, whose atoms were relaxed likewise, but on a k-mesh and with its symmetry kept. That widened the gap by 0.16 eV. DD-RSH-CAM's share of exact exchange falls from 100% at short range to 20% at long range, which is the inverse of the crystal's electronic permittivity, and is half way between at 0.3 Å. Where a band edge is made of d levels whose shell isn't full, DD-RSH-CAM's gap can be far too wide: by 1 to 3 eV in the monoxides from MnO to NiO (Liu et al., 2020, J. Phys.: Condens. Matter 32, 015502). In our tests it is 0.7 eV too wide in TiO₂, whose shell is empty, and in LiCoO₂, whose cobalt has no moment, it is 6.5 eV where HSE06 gives 4.2.", "At each structure's end our DFT code searched for a lower electronic state, with the net spin free. The atoms were held in that search, so it can miss a state that is lower only once they have moved. At a charge of +4 it found a state 0.67 eV lower, with a net moment of 0.0 μB, which isn't counted, since the host's atoms take moments in it. At a charge of +3 the state that counts is that search's, with three unpaired electrons, and lies 0.36 eV below the state with one unpaired electron from which the search began, which is part of its gain on relaxing.", "At a charge of +4 the defect was also relaxed from the structure and spin that it has in HSE06, which gave no clearly lower state that it holds tightly. At a charge of +3 the defect was also relaxed from the structure and spin that it has in HSE06, which gave no clearly lower state that it holds tightly.", "With r²SCAN, VASP also relaxed the states that are stable or nearly so in a larger supercell, of 190 atoms whose images lie 13.7 Å apart, and corrected them likewise. That changed their energies by −0.04 eV at +4, +0.01 eV at +3, +0.03 eV at +2, 0.00 eV at +1, +0.03 eV at 0, +0.05 eV at −1, +0.05 eV at −2 and +0.19 eV at −3. DD-RSH-CAM wasn't run in that cell, and its energies at those charges are given the same changes. Any other charge takes the change of the nearest one that was repeated.", "As the Fermi level rises through the gap, the defect's charge goes from +3 to +2, then +1, then 0, then −1, then −2, then −3. (+3/+2) lies 1.69 eV above the valence-band top and 4.50 eV below the conduction-band bottom. (+2/+1) lies 1.94 eV above the valence-band top and 4.26 eV below the conduction-band bottom. (+1/0) lies 2.81 eV above the valence-band top and 3.38 eV below the conduction-band bottom. (0/−1) lies 3.22 eV above the valence-band top and 2.97 eV below the conduction-band bottom. (−1/−2) lies 3.55 eV above the valence-band top and 2.64 eV below the conduction-band bottom. (−2/−3) lies 5.70 eV above the valence-band top and 0.50 eV below the conduction-band bottom.", "Counting from the valence-band top, the study from r²SCAN's energies, in HSE06's gap of 5.0 eV, has (+4/+3) at 1.00 eV; (+3/+2) at 1.12 eV; (+2/+1) at 1.34 eV; (+1/0) at 2.47 eV; (0/−1) at 2.77 eV; (−1/−2) at 3.05 eV. That puts (+4/+3) 4.03 eV, (+3/+2) 3.91 eV, (+2/+1) 3.69 eV, (+1/0) 2.56 eV, (0/−1) 2.26 eV and (−1/−2) 1.98 eV below HSE06's conduction-band bottom.", "At a charge of −2, it has 6 O at 2.03 Å, where Nb had 6 O at 1.83 to 2.13 Å. At a charge of −1, with one unpaired electron and 68% of the atoms' spin on one Ir, it has 6 O at 1.94 to 2.03 Å, where Nb had 6 O at 1.83 to 2.13 Å. At a charge of −3, with one unpaired electron and 92% of the atoms' spin on eight Nb, it has 6 O at 2.03 Å, where Nb had 6 O at 1.83 to 2.13 Å. At a charge of 0, with two unpaired electrons and 60% of the atoms' spin on one Ir, it has 6 O at 1.80 to 2.01 Å, where Nb had 6 O at 1.83 to 2.13 Å. At a charge of +1, with three unpaired electrons and 53% of the atoms' spin on one Ir, it has 6 O at 1.82 to 2.00 Å, where Nb had 6 O at 1.83 to 2.13 Å.", "The defect's own relaxation in DD-RSH-CAM gained 0.35 eV at +4, 0.88 eV at +3, 0.42 eV at +2, 0.04 eV at +1, 0.06 eV at 0, 0.07 eV at −1, 0.14 eV at −2 and 0.15 eV at −3.", "At a charge of −1 the defect can capture a hole from the valence-band top, which frees 3.22 eV. The atoms then move, by 1.8 amu^½ Å in mass-weighted distance, and give 0.95 eV to phonons, so the emission peaks at 2.27 eV. Of that relaxation, 0.36 eV is the correction for the cell's size, mostly for the ions' polarisation beyond it. The motion and its forces are only those within the cell. By the forces that set off that motion, the phonons' mean energy is 84 meV, and so the Huang–Rhys factor is 11. That makes the band 0.66 eV wide at half its height in the cold, and 0.69 eV at 300 K. The two states' parabolas cross 1.4 eV up, which is the classical barrier to capture without light. Any error in DD-RSH-CAM's gap passes into these energies. Stiff modes rule the phonons' mean energy, so the Huang–Rhys factor is a lower bound. This isn't the light of a transition within Ir's own d or f shells, which wasn't calculated. This hybrid's light, as it's calculated here, wasn't checked against measurement.", "Where Ir has a partly filled d or f shell, its levels are less sure, since its starting structures and spins come from semilocal functionals, and a hybrid too can misplace such a shell.", "The study in r²SCAN doesn't count a charge of −3, since a carrier is too loosely held there. By that study one electron traps itself in the perfect crystal, and gains 0.37 eV. So the last electron may belong or pass to the host, and that charge may not be stable.", "The search can miss holes that are trapped on separate anions, and the hybrid was given a further start for them only where its notes say so, on one choice of atoms. So a state with several holes may lie lower than any here, by some tenths of an eV or more, which would move or add levels on the valence band's side."]}, "run_times": ["HSE06 single point, with a search for lower states, in our DFT code, 2 runs (80 atoms): 359 to 3,814 s each on 8 vCPUs (AMD EPYC, Intel Xeon).", "HSE06 relaxation, with a search for lower states, in our DFT code, 11 runs (80 atoms): 281 to 6,375 s each on 8 vCPUs (AMD EPYC, Intel Xeon).", "HSE06 band edges of the host in our DFT code (10 atoms): 14 s on 16 vCPUs (AMD EPYC).", "HSE06 relaxation of the host's own cell in our DFT code (10 atoms): 31 s on 8 vCPUs (AMD EPYC).", "HSE06 band edges of the host in our DFT code (10 atoms): 104 s on 8 vCPUs (Intel Xeon).", "DD-RSH-CAM single point, with a search for lower states, in our DFT code, 2 runs (80 atoms): 384 to 4,223 s each on 8 vCPUs (AMD EPYC, Intel Xeon).", "DD-RSH-CAM relaxation, with a search for lower states, in our DFT code, 11 runs (80 atoms): 386 to 21,050 s each on 8 vCPUs (AMD EPYC, Intel Xeon).", "DD-RSH-CAM band edges of the host in our DFT code (10 atoms): 30 s on 16 vCPUs (AMD EPYC).", "DD-RSH-CAM relaxation of the host's own cell in our DFT code (10 atoms): 57 s on 8 vCPUs (AMD EPYC).", "DD-RSH-CAM band edges of the host in our DFT code (10 atoms): 84 s on 8 vCPUs (Intel Xeon).", "HSE06 single point of a reference in our DFT code, 2 runs (1 atoms): 20 s each on 8 vCPUs (AMD EPYC).", "r²SCAN single point, with a search for lower states, in our DFT code, 8 runs (80 atoms): 45 to 314 s each on 8 vCPUs (AMD EPYC, Intel Xeon).", "r²SCAN single point of a reference in our DFT code, 2 runs (1 atoms): 5 to 15 s each on 8 vCPUs (AMD EPYC, Intel Xeon).", "G₀W₀ of the host in our DFT code (10 atoms): 8 s on 16 vCPUs (AMD EPYC).", "G₀W₀ of a doped supercell in our DFT code, 2 runs (80 atoms): 48 to 49 s each on 16 vCPUs (AMD EPYC)."]}